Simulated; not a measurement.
{"property": "capture of carriers at a defect's level", "host": "α-quartz SiO₂", "formula": "SiO2", "space_group": "P3_221", "defect": "an interstitial Fe", "symbol": "Fe_i", "level": "(+1/0)", "method": "Every value is calculated by DFT, and not measured, in our plane-wave PAW DFT code. Each is under its method's name: the screened hybrid HSE06; DD-r²SCAN, which is r²SCAN with a share of 1/ε∞ = 0.417 of unscreened exact exchange; the middle-range hybrid HISS; or plain r²SCAN, whose gap is too narrow. The cell has 144 sites, on r²SCAN's lattice, with one mean-value k-point and smooth cutoffs centred on 510 eV (HSE06 and HISS) and 540 eV (DD-r²SCAN and r²SCAN). Each charge's start came from a search of many sites, shapes and spins in r²SCAN and HSE06. HSE06 relaxed those starts. To find two states that a downhill path joins, one charge's structure is then given the other charge and relaxed. Each method relaxed both states at those spins, and followed each along the line through the minima, with closed shells kept unpolarised. Lower electronic states were searched for at both minima's structures, and not at the other points. The points take a looser SCF tolerance than the default, which moved a test's energy by under 0.2 meV. Where the carrier leaves its orbital on the defect, the difference of the two curves is extended as a straight line. Levels have Kumagai and Oba's correction (Phys. Rev. B 89, 195205), and count from that method's own band edges. The ions beyond the cell are added, as a second vibration that a point charge displaces, to the relaxation energies, Huang–Rhys factors, light, barriers and cross-sections. Cross-sections follow Alkauskas, Yan and Van de Walle (Phys. Rev. B 90, 075202), on each method's anharmonic curves. All take HSE06's electron–phonon coupling with the bands within 26 meV of the edge, uncorrected for the cell's charge, and a point charge's Sommerfeld factor at HSE06's harmonic mean mass. That analysis is by our own code. There is no spin–orbit coupling, dispersion term, vibrational entropy or narrowing of the gap by vibrations.", "lab_check": {"result": "This kind missed most of the marks that were set before it was compared with measurements. Only its levels passed. The figures are HSE06's, mostly for Si, Ge and GaN, and no gate oxide or silicon nitride was checked.", "levels": "Passed in HSE06 and DD-r²SCAN, and missed in the other two. 55 of 57 were found, and missed by 0.13 eV on average (10% of the gap), and by up to 0.67. DD-r²SCAN's missed by 0.13, HISS's by 0.18 and r²SCAN's by 0.28. Differences within a host missed by 0.14 eV, which is 90% of their mean size, though those over 0.2 eV had the right sign in 93% of pairs. The only three in oxides (Ga₂O₃ and ZnO) were all about 0.4 eV too shallow (34 to 71% of their depth). HSE06's gaps of GaN and AlN are 8% too narrow, and the other hybrids' 5 to 16% too wide. Oxides' gaps may be further off.", "relaxation_energies": "Missed. 20 were too large by 0.17 eV on average (53% of the measured mean), as an offset and not a factor, and the other hybrids' were larger still. In GaN about 0.07 eV of that comes from how the measured ones are defined. Changes within a host were good to 28%, and those over 0.1 eV had the right sign in 96% of pairs. Ten phonon energies were 37% too low, largely as they leave out the ions beyond the cell.", "light": "Missed. All 16 energies were too low, by 0.45 eV on average (17%; DD-r²SCAN's missed by 12% and HISS's by 11%) and by up to 1.3 in ZnO, though changes over 0.2 eV within a host all had the right sign. Ten widths in GaN were within 11% on average, but their order was unreliable.", "cross_sections": "Missed badly. 30 of 44 got a value. The 16 that release under three times their relaxation energy were off by a median factor of 10, and by up to 10⁵. The other 14 were off by a median factor of about 6,000, and by up to 10¹⁰ or more, nearly all too low, as were all 7 at attractive centres.", "barriers": "Missed. The cross-sections' own had a value for only 11, which missed by 0.02 eV on average, or as much as their size. Of the 16 classical barriers on the curves, 8 were under 0.1 eV, and the rest were 0.12 to 2.3 eV. So a high barrier or a small cross-section here doesn't show that the real capture is slow."}, "known_error": "A random sample, of 69 levels of 25 defects, was repeated in HSE06 in a cell about twice as large, at one k-point. In gaps over 2 eV the levels moved by 0.3% of the gap on average, the relaxation energies by 1.5% of their mean and the barriers by 5% of theirs. In narrower gaps those were 1.3%, 7% and 27%, the last mostly in a few cases. Cross-sections typically moved under twofold, but at worst by over 10⁵ (in Ge). By the later, fuller set of those repeats, about one in nine distances between the minima, and one in seven Huang–Rhys factors, moved by 10% or more. Searching 26 crossings in all coordinates changed their barriers by about 20% of their mean, and lowered 5 by over 0.1 eV. In a small cell, VASP's HSE06 repeated 172 sums of the two relaxation energies to 0.3% of their mean in the wider gaps, and to 0.5% in the narrower. In one more it ended in another electronic state, and was 55% higher. A barrier that rests on an extended curve is rough. Searching 47 defects again, with three times the random moves, found a state that was over 0.1 eV lower at 5 of their 154 stable charges (3%), all in oxides.", "definitions": "Q is the mass-weighted distance along the straight line from the higher charge's minimum (x = 0) to the lower's (x = 1). A charge's relaxation energy is its energy at the other's structure above its own minimum. Its phonon energy is from the cell's curvature along Q about that minimum, and its Huang–Rhys factor counts the phonons in its relaxation. A barrier on the curves is the least classical energy at which the two states meet, with the carrier at its band's edge. Tunnelling or a crossing off the line can make a real activation energy far lower, and a repulsive centre's field adds to it. Marcus's is (released − λ)²/4λ, for the mean relaxation energy λ, where the two are within twofold. A capture is inverted if it releases more than the final charge's relaxation energy. Light's energies are vertical ones, between the level and that band's edge. They're given where they lie in the gap and both charges keep the carrier on the defect, and don't show that it glows. A width is at half height, for a Gaussian. It takes one vibration along the line for all those in the cell, and so is narrower than they would give wherever soft and stiff ones both take part. A cross-section is for direct capture by many phonons alone, into one final structure, and is the coefficient over √(3kT/m), with the density-of-states mass. It leaves out capture through excited or hydrogen-like states, other vibrations, Auger capture and light, so a real one can be far larger. The carrier is taken to be in its band, though many oxides trap holes by themselves. A host's atom between the sites, with an empty site beside it, has sometimes just swung aside by about 1 Å, with its bonds whole. A small v is a vacancy.", "notes_with_values_in_HSE06_unless_they_name_another_method": ["Some of these results are doubtful; see the notes after them."], "band_gap_eV": {"HSE06": 7.82, "DD-r²SCAN": 10.58, "HISS": 8.97, "r²SCAN": 6.61}, "level_above_valence_band_eV": {"HSE06": 6.18, "DD-r²SCAN": 7.84, "HISS": 7.16, "r²SCAN": 5.3}, "distance_between_the_minima_u½Å": {"HSE06": 13.75, "DD-r²SCAN": 14.66, "HISS": 14.44, "r²SCAN": 13.08}, "longest_move_of_an_atom_Å": {"HSE06": 1.33, "DD-r²SCAN": 1.53, "HISS": 1.44, "r²SCAN": 1.23}, "part_of_each_relaxation_energy_from_ions_beyond_the_cell_eV": 0.33, "states": [{"charge": 1, "net_spin_μB": 3, "structure_in_HSE06": "One Fe lies between the sites, with 4 O at 2.09 to 2.10 Å and 2 Si at 2.69 Å.", "relaxation_energy_eV": {"HSE06": 3.52, "DD-r²SCAN": 3.83, "HISS": 4.01, "r²SCAN": 3.18}, "phonon_energy_meV": {"HSE06": 43, "DD-r²SCAN": 49, "HISS": 46, "r²SCAN": 41}, "Huang_Rhys_factor": {"HSE06": 76.0, "DD-r²SCAN": 74.0, "HISS": 83.0, "r²SCAN": 71.0}}, {"charge": 0, "net_spin_μB": 4, "structure_in_HSE06": "One O lies between the sites, with 2 Si at 1.59 to 1.61 Å. One O lies between the sites, with 1 Si at 1.58 Å and 1 Fe at 1.82 Å. One Fe lies between the sites, with 2 O at 1.82 to 2.11 Å and 1 Si at 2.33 Å. A 2-fold site of O is empty, 1.16 Å from the O, 1.63 Å from the O and 2.68 Å from the Fe. A 2-fold site of O is empty, 3.47 Å from the O, 1.23 Å from the O and 1.45 Å from the Fe. The two empty sites are 2.62 Å apart.", "relaxation_is_a_rough_one_from_an_extended_curve_in": "HSE06, DD-r²SCAN, HISS and r²SCAN", "relaxation_energy_eV": {"HSE06": 2.63, "DD-r²SCAN": 2.68, "HISS": 2.65, "r²SCAN": 1.89}, "phonon_energy_meV": {"HSE06": 21, "DD-r²SCAN": 24, "HISS": 23, "r²SCAN": 21}, "Huang_Rhys_factor": {"HSE06": 110.0, "DD-r²SCAN": 100.0, "HISS": 100.0, "r²SCAN": 78.0}}], "electron_capture": {"reaction": "Fe_i(+1) + e⁻ → Fe_i(0)", "centre": "attractive", "energy_released_eV": {"HSE06": 1.64, "DD-r²SCAN": 2.75, "HISS": 1.82, "r²SCAN": 1.31}, "barrier_rests_on_an_extended_curve_in": "HSE06, DD-r²SCAN, HISS and r²SCAN", "barrier_on_the_curves_eV": {"DD-r²SCAN": "0.0 to 0.1, by where the extension begins", "r²SCAN": "0.2 to 0.4, by where the extension begins"}, "Marcus's_barrier_eV": {"HSE06": 0.17, "DD-r²SCAN": 0.02, "HISS": 0.17, "r²SCAN": 0.15}, "absorbed_light_that_frees_the_carrier_eV": {"HSE06": 5.17, "DD-r²SCAN": 6.57, "HISS": 5.83, "r²SCAN": 4.49}, "doubts_on_the_cross_section": "An attractive centre often captures much faster through its hydrogen-like states.", "direct_multiphonon_cross_section_at_300_K_cm²": {"HSE06": 4.4e-18, "HISS": 2.3e-16}, "its_range_among_the_hybrids_in_decades": 1.7, "in_HSE06": {"coupling_eV_per_u½Å": 0.032, "coupling_taken_at": "Fe_i(0)", "Sommerfeld_factor_at_300_K": 25.0, "coefficient_at_300_K_cm³_per_s": 7.3e-11, "cross_section_cm²": {"150 K": 7.7e-24, "450 K": 3.1e-16}, "its_activation_energy_near_300_K_eV": 0.34}}, "hole_capture": {"reaction": "Fe_i(0) + h⁺ → Fe_i(+1)", "centre": "neutral", "energy_released_eV": {"HSE06": 6.18, "DD-r²SCAN": 7.84, "HISS": 7.16, "r²SCAN": 5.3}, "barrier_on_the_curves_eV": {"HSE06": "over 2.5", "DD-r²SCAN": "over 2.5", "HISS": "over 2.5"}, "Marcus's_barrier_eV": {"HSE06": 0.78, "DD-r²SCAN": 1.61, "HISS": 1.1, "r²SCAN": 0.75}, "emitted_light_eV": {"HSE06": 2.66, "DD-r²SCAN": 4.01, "HISS": 3.15, "r²SCAN": 2.11}, "its_width_at_0_K_eV": {"HSE06": 0.53, "DD-r²SCAN": 0.53, "HISS": 0.53, "r²SCAN": 0.53}, "direct_multiphonon_cross_section_at_300_K_cm²": {"HSE06": "under 1e-24", "HISS": "under 1e-24", "r²SCAN": "under 1e-24"}, "in_HSE06": {"coupling_eV_per_u½Å": 0.0044, "coupling_taken_at": "Fe_i(0)", "Sommerfeld_factor_at_300_K": 1.0}}, "agreement_between_methods": {"the_level_lies": {"in the gap's upper half": "HSE06, DD-r²SCAN, HISS and r²SCAN"}, "the_lower_barrier_on_the_curves_is": {"the electron's": "HSE06 and HISS"}, "the_electron's_capture_is": {"not inverted": "HSE06, HISS and r²SCAN", "inverted": "DD-r²SCAN"}, "the_hole's_capture_is": {"inverted": "HSE06, DD-r²SCAN, HISS and r²SCAN"}, "range_of_λ_among_the_hybrids_as_percent_of_its_mean": 8}, "atoms_in_HSE06": {"orbital_that_takes_the_carrier": "By Löwdin's projections at x = 0.5 and one k-point, which can make like atoms differ, it has 34% on Si1 (mostly s), 26% on Fe1 (mostly s), 13% on O4 (mostly p) and 9% on O3 (mostly p), and 1% on the half of the atoms that is furthest from the defect.", "bonds_and_near_distances_that_change_most_Å_from_+1_to_0": ["O4–Si1 1.648 → 3.081", "O3–Fe1 2.095 → 3.145", "Si1–Fe1 2.688 → 2.326", "O2–Fe1 2.092 → 2.447", "O4–Fe1 2.095 → 1.820", "Si2–O4 1.653 → 1.577"], "columns": "atom | place at x = 0, in Å from the defect's middle | move to x = 1, in Å | moments at x = 0 and 1, in μB | Bader charges likewise", "nearest_atoms": ["Fe1 | 0.00 0.00 0.00 | 0.25 -0.27 -0.63 | 2.84 3.61 | 0.85 1.01", "O1 | 0.11 1.99 -0.65 | 0.04 -0.14 -0.11 | 0.03 0.04 | -1.67 -1.67", "O2 | -1.78 0.89 0.65 | 0.13 -0.17 -0.09 | 0.03 0.03 | -1.67 -1.68", "O3 | 1.41 -1.10 1.09 | 0.50 -0.41 0.64 | 0.03 0.02 | -1.67 -1.69", "O4 | 0.24 -1.77 -1.09 | -0.52 0.63 -1.05 | 0.03 0.17 | -1.67 -1.51", "Si1 | 1.34 -2.33 0.00 | 0.02 0.24 0.29 | 0.01 0.03 | 3.34 2.26", "Si2 | -1.24 -1.96 -1.81 | -0.40 0.01 -0.36 | 0.00 0.02 | 3.34 3.33", "O5 | -1.70 -0.55 -2.44 | -1.04 -0.41 -0.36 | 0.00 0.00 | -1.68 -1.69"]}, "curves_in_HSE06": {"columns": "x | Q in u½Å | the cell's energy in eV above its own minimum, of Fe_i(+1) | of Fe_i(0). Brackets mark a point that the curve leaves out, as one charge's electrons are changing their state there or before it, and a dash one that wasn't obtained.", "points": ["-0.21 | -2.91 | 2.648 | (3.960)", "-0.16 | -2.26 | 1.439 | (2.750)", "-0.12 | -1.59 | 0.630 | (1.937)", "-0.07 | -1.00 | 0.227 | (1.525)", "0.00 | 0.00 | 0.000 | (1.272)", "0.10 | 1.38 | 0.297 | (1.480)", "0.20 | 2.75 | 0.958 | (1.897)", "0.30 | 4.13 | 1.690 | (2.141)", "0.40 | 5.50 | 2.150 | 2.098", "0.50 | 6.88 | 2.334 | 1.690", "0.60 | 8.25 | 2.422 | 1.203", "0.70 | 9.63 | 2.505 | 0.739", "0.80 | 11.00 | 2.633 | 0.356", "0.90 | 12.38 | 2.846 | 0.096", "1.00 | 13.75 | 3.189 | 0.000", "1.12 | 15.44 | 3.856 | 0.171", "1.23 | 16.88 | 4.687 | 0.624", "1.33 | 18.33 | 5.820 | 1.419", "1.44 | 19.81 | 7.304 | 2.616"]}, "host_crystal": {"primitive_cell_Å": ["4.9192 0.0000 0.0000", "-2.4596 4.2602 0.0000", "0.0000 0.0000 5.4160"], "supercell_matrix": [[-2, 1, 0], [-2, -3, 0], [2, 1, 2]], "nearest_image_Å": 13, "means_over_directions_in_r²SCAN": {"optical_permittivity": 2.4, "static_permittivity": 4.5, "mean_longitudinal_optical_phonon_meV": 124}, "masses_of_one_band_and_valley_in_HSE06": {"electron": {"density_of_states": 0.49, "harmonic_mean": 0.49}, "hole": {"density_of_states": 4.2, "harmonic_mean": 3.0}}}, "notes_on_the_results": {"notes_with_values_in_HSE06_unless_they_name_another_method": ["This Fe_i(+1) lies 0.08 eV above the lowest that was found at that charge, and so is metastable. The level between the two charges' lowest states is at 6.25 eV from the valence band's edge.", "In r²SCAN the search's lowest Fe_i(0) had a net spin of 2 μB, but that method's values here are at HSE06's spin.", "In HSE06 and HISS the bound on the hole's barrier holds only on this straight line. Two parabolas with the mean relaxation energy would cross at under half that height, so a bent path may be far lower.", "In HSE06 the curves leave out one or more points at or between the minima, from where the energy or slope breaks from their trend, so barriers beyond that are less sure.", "In HSE06, DD-r²SCAN, HISS and r²SCAN a curve has a hump between the minima, so the straight line is a poor path, and its barriers, phonon energies and cross-sections may be far off.", "In DD-r²SCAN an atom ended over 0.25 Å from its start, so the values are for another structure than HSE06's.", "In DD-r²SCAN and HISS the carrier changes its orbital on the defect between the minima. The curves keep to one orbital, so barriers beyond that change are less sure.", "A level that involves a strongly relaxed state can depend on the cell. "]}, "run_times": ["HSE06 relaxation and search for lower electronic states in our DFT code, 4 runs (145 atoms): 31 to 53 s each on one H200.", "HSE06 in our DFT code: both charges' relaxations, the points of both curves, and the searches for lower electronic states (145 atoms): 309 s on one H200.", "HSE06 relaxation of the perfect supercell, and band edges in the primitive cell, in our DFT code (144 atoms): 15 s on one H200.", "HSE06 electron–phonon couplings with the band edges in our DFT code (145 atoms): 160 s on one H200.", "DD-r²SCAN in our DFT code: both charges' relaxations, the points of both curves, and the searches for lower electronic states (145 atoms): 542 s on one H200.", "DD-r²SCAN relaxation of the perfect supercell, and band edges in the primitive cell, in our DFT code (144 atoms): 14 s on one H200.", "HISS in our DFT code: both charges' relaxations, the points of both curves, and the searches for lower electronic states (145 atoms): 413 s on one H200.", "HISS relaxation of the perfect supercell, and band edges in the primitive cell, in our DFT code (144 atoms): 24 s on one H200.", "r²SCAN in our DFT code: both charges' relaxations, the points of both curves, and the searches for lower electronic states (145 atoms): 1,230 s on 32 vCPUs (AMD EPYC).", "r²SCAN relaxation of the perfect supercell, and band edges in the primitive cell, in our DFT code (144 atoms): 10 s on 32 vCPUs (AMD EPYC)."]}